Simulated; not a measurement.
{"property": "adsorption energy", "adsorbate": "MeOH", "adsorbate_name": "methanol", "adsorbate_formula": "CH4O", "surface": "TiN(111), with a full layer of F in the places of the next N", "series": ["Adsorption of water and the alcohols, ROH, on TiN(111), with a full layer of F in the places of the next N, changing the group R", "Adsorption of MeOH on TiN(111), changing how the surface is ended"], "definition": "The energy of the slab with one adsorbate, less those of the relaxed clean slab and the free adsorbate, so that a negative one means binding. It has no zero-point, thermal or spin–orbit term.", "method": "Plane-wave PAW DFT, with a dipole correction and Gaussian smearing of 0.2 eV, extrapolated to none. r²SCAN+rVV10 relaxed the slabs at a cutoff of 570 eV with a shifted 2×2 mesh, and their energies are single points with a shifted 3×3 mesh. rev-vdW-DF2 and vdW-DF2 each relaxed the lowest structure and its references again, with no search of its own (so a looser form may be lower in it) and with the slab scaled to its own lattice, at 510 eV (570 for vdW-DF2). The free adsorbate is in a box, at Γ with 0.01 eV of smearing. The DFT code's cutoffs are the middle of a smooth edge, and its single points have its search for lower electronic states. The slab's runs have no spin.", "slab": "The slab was cut from the bulk crystal, with 7 atomic layers, of which 4 are Ti. The lowest 3 are held at the bulk's places. A held layer of O covers its back. Its cell has 48 Ti, 36 N, 12 F and 12 O, and one adsorbate on one side, which is 1.08 per nm².", "search": "The learned potential PET-MAD with D3 and another learned potential proposed poses from 208 starts and 48 further moves. DFT took a few steps in 10 trials, and went on to relax 4. The search was for the whole molecule, and didn't look for its reactions, whose products may lie much lower. Starts were put in contact, so a barrier may lie between the gas and a structure here.", "known_errors": "This sort of face wasn't checked against measurements. On others r²SCAN+rVV10 mostly bound small adsorbates too strongly, with mean errors of 23% for atoms, radicals and CO on bare metals, 31% for other molecules there and 41% on bare conducting compounds. Against the RPA on its own structures, on Cu, Ru, Mo and TiN, r²SCAN+rVV10 bound molecules more strongly by 0.42 eV on average (44%, in 38 cases), and atoms and radicals by 0.45 eV (12%, in 17). rev-vdW-DF2 did so by 21% and 13%. In 70 random cases, two searches that were at least as thorough as this one differed by over 0.05 eV in five (by up to 1.2 eV, or about 50%), and in a sixth only one of them found a minimum with the molecule whole. So a lower structure is missed in a few per cent or more. In 25 cases, 1.3 to 2 times the area moved the energy by 0.02 eV on average (1%), and 0.19 at most. On ten metallic faces two more held layers moved CO's and O's energies by 0.06 eV on average (2%), and by 0.13 at most.", "notes": ["The full, ordered layer is an idealised ending."], "adsorption_energy_eV": {"r²SCAN+rVV10": -0.24, "rev-vdW-DF2": -0.18, "vdW-DF2": -0.22}, "agreement": "The 3 functionals agree on the sign. They span 0.06 eV, or 25% of r²SCAN+rVV10's value.", "in_r²SCAN+rVV10": {"geometry": {"about": "A bond here is a distance within 0.4 Å of the sum of two covalent radii, or 0.3 Å with H.", "binding": "No atom of it is within bonding distance of the surface, and it has no ordinary hydrogen bond.", "pair_that_comes_nearest_to_a_bond_ang": {"adsorbate O to surface Ti": 3.37}, "height_of_its_lowest_O_over_the_outermost_F_ang": 2.16, "its_most_changed_bonds_free_and_adsorbed_ang": {"C–O": [[1.42, 1.422]], "O–H": [[0.96, 0.961]], "C–H": [[1.088, 1.089], [1.095, 1.095], [1.095, 1.095]]}, "largest_move_in_the_slab_but_for_H_ang": {"F": 0.05}, "shortest_distance_to_its_periodic_images_ang": 7.94}, "parts_of_the_energy_eV": {"straining_the_slab": 0.03, "straining_the_adsorbate": 0.0, "joining_the_two_in_those_shapes": -0.27}, "rVV10's_term_within_the_whole_eV": -0.16, "bader_charges_e": {"net_on_the_adsorbate's_atoms": 0.02}, "dipole_of_the_free_adsorbate_debye": 1.6, "work_function_clean_and_covered_eV": [4.33, 3.95], "d_band_centre_of_the_clean_site_from_the_fermi_level_eV": {"Ti": 0.66}, "vibrations": {"about": "Harmonic and unscaled. The slab is fixed. Modes against the surface are rough, and those under 100 cm⁻¹ aren't listed.", "free_per_cm": [3829, 3113, 3035, 2982, 1507, 1494, 1472, 1373, 1172, 1082, 1041, 301], "adsorbed_per_cm": [3817, 3112, 3043, 2986, 1504, 1489, 1466, 1366, 1170, 1078, 1036, 338, 130, 124], "change_of_zero_point_energy_on_adsorption_eV": 0.03}, "structure": {"about": "In Å, from the slab's nearest atom, with z along the outward normal.", "cell_ang": [[10.347, 0.0, 0.0], [-5.174, 8.961, 0.0], [0.0, 0.0, 26.0]], "adsorbate": ["C -0.38 1.45 2.80", "O 0.91 1.59 2.23", "H -0.91 0.57 2.41", "H -0.35 1.39 3.89", "H -0.95 2.34 2.52", "H 1.42 0.81 2.44"], "nearest_atoms_of_the_slab": ["F 0.00 0.00 0.00", "F -0.04 3.06 0.07", "F 2.67 1.50 0.08", "F -2.57 1.54 0.14", "Ti 0.91 1.58 -1.14", "F 2.61 -1.44 0.14", "F -2.56 -1.48 0.09", "F -2.56 4.50 0.09", "Ti -1.78 0.05 -1.17", "Ti -1.73 2.99 -1.18"]}}, "as_the_other_functionals_relaxed_it": {"rev-vdW-DF2": {"lattice_longer_by_percent": 0.1, "distance_from_its_O_to_Ti_ang": 3.6}, "vdW-DF2": {"lattice_longer_by_percent": 2.5, "distance_from_its_O_to_Ti_ang": 3.54}}, "orbital_levels_from_the_vacuum_eV": {"about": "An empty level within 1.2 eV of the vacuum is left out.", "r²SCAN+rVV10": {"free_adsorbate": {"highest_filled": -6.6}}}, "runs_below": "They are those on the slab with its adsorbate, and any that ran out of memory. The references' had like inputs, and are left out with their warnings. The first steps were stopped after six on purpose, which the DFT code can call a failure.", "run_times": ["relaxations with a learned potential, and not DFT (114 atoms): 18 s on one shared H100.", "search for poses with the learned potential PET-MAD-S 1.6.0 and D3 (114 atoms): 978 s on 16 vCPUs (Intel Xeon).", "r²SCAN+rVV10 first steps from several poses in the DFT code, 3 runs (114 atoms): 312 to 1,874 s each on 8 vCPUs (AMD EPYC, Intel Xeon).", "r²SCAN+rVV10 relaxation, 4 runs (114 atoms): 148 to 1,175 s each on 8 vCPUs (AMD EPYC, Intel Xeon).", "r²SCAN+rVV10 forces at displaced structures, for vibrations, in the DFT code (114 atoms): 2,548 s on 8 vCPUs (AMD EPYC).", "r²SCAN+rVV10 single point, 3 runs (114 atoms): 429 to 867 s each on 8 vCPUs (AMD EPYC, Intel Xeon).", "rev-vdW-DF2 relaxation (114 atoms): 284 s on 8 vCPUs (Intel Xeon).", "rev-vdW-DF2 single point (114 atoms): 111 s on 8 vCPUs (Intel Xeon).", "vdW-DF2 relaxation (114 atoms): 389 s on 8 vCPUs (AMD EPYC).", "vdW-DF2 single point (114 atoms): 397 s on 8 vCPUs (Intel Xeon)."]}